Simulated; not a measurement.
{"formula": "Pd9Pt2Bi", "space_group": "P4/mmm", "property": "Bader charges", "method": {"name": "r²SCAN, with Bader's analysis of the density", "program": "our DFT code", "known_error": "In our tests on over 100 crystals, our DFT code's and VASP's mean charges of an element differed by 0.01 e in the median, and by about 0.3 e at most, in perchlorates, where our DFT code's match a calculation with all the electrons."}, "notes": ["Sites are numbered by element in the order of the structure's list, and are given only where an element's atoms differ by 0.05 e or more.", "A Bader charge is not an oxidation state: in a salt it's usually smaller, and in an alloy it also counts how the atoms share the space.", "Our own script averages the atoms' charges, and gives any maximum of the density on a bond between two like atoms of a non-metal or metalloid to those atoms.", "Electrons between the atoms, as in an electride, count as an atom's unless the density has a maximum there.", "The values leave out spin–orbit coupling.", "The remaining notes are on the crystal's structure and ground state.", "The magnetic orders were compared without spin–orbit coupling, which is strong on Pt, and can change which is lowest."], "caution": "The crystal's structure or ground state is in some doubt; see the notes after the results.", "structure": {"cell": {"a": 4.006, "c": 11.743}, "sites": [["Pd", "1a", 0, 0, 0], ["Pd", "2e", 0, 0.5, 0.5], ["Pd", "2g", 0, 0, 0.3375], ["Pd", "4i", 0, 0.5, 0.1756], ["Pt", "2h", 0.5, 0.5, 0.3419], ["Bi", "1c", 0.5, 0.5, 0]], "relaxed_in": "r²SCAN", "starting_structure": "a calculated one from the Alexandria database"}, "values": {"mean_charges_e": {"Pd": -0.03, "Pt": -0.24, "Bi": 0.71}, "charges_of_unlike_sites_e": {"Pd1": -0.22, "Pd2": 0.1, "Pd3": 0.06, "Pd4": -0.08}, "mean_basin_volumes_Å3": {"Pd": 15.1, "Pt": 17.2, "Bi": 18.0}}, "ground_state": {"method": "r²SCAN", "program": "our DFT code", "energy_above_hull_meV_per_atom": 26, "magnetic_order": "ferromagnetic", "kind_of_order_is_decided_in_this_method": false}, "notes_on_the_results": {"notes": ["The remaining notes are on the crystal's structure and ground state.", "The magnetic order is undecided, since the lowest states are too close to rank with confidence. DFT often gives a metal weak moments that the real one lacks, so this one's may not be real.", "Spin–orbit coupling takes the ground state's density of states at the Fermi level from 1.00 to 1.24 per eV per atom. So large a change may come from a sharp peak, and is then unreliable.", "Spin–orbit coupling takes the ground state's largest spin moment from 0.38 to 0.14 μB."]}, "run_times": {"this_property": ["Our DFT code, r²SCAN single point with Bader charges (12 atoms, 576 k-points, spin-polarised): 26 s on 16 vCPUs (AMD EPYC)."]}}